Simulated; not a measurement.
{"series": "CCHCHCHCHC* → CCHCHCHCC* + H*, on the clean faces of conductors", "what_changes": "the face", "about": "These values are gathered from the members' own records, and the series may have further members that aren't given here. A pair of members is compared in the methods that have both. The methods disagree on it if two put it in opposite orders, each by more than any stated margin, and it's otherwise too close to tell if one is within that margin. Signs are counted likewise. A percentage is null where the mean size is within the margin. Agreement between methods doesn't show that they're right.", "quantities": [{"quantity": "the reaction's energy, in eV", "methods_and_checks": ["Plane-wave PAW DFT. rev-vdW-DF2 made the structures and vibrations, from starts that learned potentials proposed, and r²SCAN+rVV10, optB88-vdW and RPBE are single points on those structures. optB88-vdW is close kin to rev-vdW-DF2, so their agreement shows little, and RPBE has no dispersion, so it binds large fragments too weakly. A star marks what is adsorbed. Each fragment is alone in its cell on a clean face, where a film that grows is crowded and rough. Energies are electronic, with no zero-point energy unless they say so. Against 9 binding energies of H, O and small molecules on Ru, Rh and Ir, derived from measurements, the mean absolute error was 0.33 eV (29% of the mean size) in rev-vdW-DF2, 0.49 (43%) in r²SCAN+rVV10, 0.33 (29%) in optB88-vdW and 0.29 (25%) in RPBE. In rev-vdW-DF2, all of them were too strong. RPBE's error is mostly that of NH₃ and two alkanes, which it binds too weakly or not at all. In rev-vdW-DF2, 7 differences between them of over 0.2 eV (0.61 on average) were 25% off, and 100% had the right sign. So rev-vdW-DF2 missed our pass mark (0.2 eV and 25%, with differences under 50% off and 85% right in sign). Trends between faces are barely tested. No measured case had a halogen, a precursor or a large ligand, or was on Mo or a compound."], "members": [{"member": "Ir(100)", "rev-vdW-DF2": -0.34, "r²SCAN+rVV10": -0.48, "optB88-vdW": -0.32, "RPBE": -0.28}, {"member": "Ir(111)", "rev-vdW-DF2": 0.47, "r²SCAN+rVV10": 0.55, "optB88-vdW": 0.34, "RPBE": 0.12}, {"member": "Pt(111)", "rev-vdW-DF2": 0.34, "r²SCAN+rVV10": 0.18, "optB88-vdW": 0.48, "RPBE": 0.56}, {"member": "TiSi(210)", "rev-vdW-DF2": 0.48, "r²SCAN+rVV10": 0.55, "optB88-vdW": 0.51, "RPBE": 0.61}], "agreement": {"margin": 0.05, "all methods but RPBE": {"on_each_member's_sign": {"agree": 4, "disagree": 0}, "on_each_pair's_order": {"agree": 3, "disagree": 1, "too_close_to_tell": 2}}, "all methods": {"on_each_member's_sign": {"agree": 4, "disagree": 0}, "on_each_pair's_order": {"agree": 3, "disagree": 1, "too_close_to_tell": 2}}, "r²SCAN+rVV10 against rev-vdW-DF2": {"on_each_member's_sign": {"agree": 4, "disagree": 0}, "on_each_pair's_order": {"agree": 5, "disagree": 0, "too_close_to_tell": 1}, "mean_difference": -0.0375, "mean_absolute_difference_as_percent_of_the_mean_size": 27.6, "mean_absolute_difference_in_changes_between_members_as_percent_of_their_mean_size": 35.9}, "optB88-vdW against rev-vdW-DF2": {"on_each_member's_sign": {"agree": 4, "disagree": 0}, "on_each_pair's_order": {"agree": 3, "disagree": 1, "too_close_to_tell": 2}, "mean_difference": 0.015, "mean_absolute_difference_as_percent_of_the_mean_size": 19.6, "mean_absolute_difference_in_changes_between_members_as_percent_of_their_mean_size": 31.7}, "RPBE against rev-vdW-DF2": {"on_each_member's_sign": {"agree": 4, "disagree": 0}, "on_each_pair's_order": {"agree": 3, "disagree": 1, "too_close_to_tell": 2}, "mean_difference": 0.015, "mean_absolute_difference_as_percent_of_the_mean_size": 46.6, "mean_absolute_difference_in_changes_between_members_as_percent_of_their_mean_size": 68.7}}}, {"quantity": "the barrier, as the rise from the reactants to the highest of them, the top and the products, in eV", "methods_and_checks": ["Plane-wave PAW DFT. rev-vdW-DF2 made the structures and vibrations, from starts that learned potentials proposed, and r²SCAN+rVV10, optB88-vdW and RPBE are single points on those structures. optB88-vdW is close kin to rev-vdW-DF2, so their agreement shows little, and RPBE has no dispersion, so it binds large fragments too weakly. A star marks what is adsorbed. Each fragment is alone in its cell on a clean face, where a film that grows is crowded and rough. Energies are electronic, with no zero-point energy unless they say so. Against 15 barriers of small molecules on Ru, Rh, Ir and NiAl, derived from measurements (three are those of functionals that match molecular beams, one of them RPBE), the mean absolute error was 0.41 eV (46% of the mean size) in rev-vdW-DF2, 0.50 (55%) in r²SCAN+rVV10, 0.35 (39%) in optB88-vdW and 0.16 (18%) in RPBE. On average rev-vdW-DF2 put the 7 from the gas 0.56 eV (77%) too low, the 5 splittings on the surface 0.29 eV (31%) too low and the 3 recombinations 0.28 eV (22%) too high. In rev-vdW-DF2, 29 differences between them of over 0.2 eV (0.87 on average) were 58% off, and 86% had the right sign. So rev-vdW-DF2 missed our pass mark (0.2 eV and 25%, with differences under 50% off and 85% right in sign). RPBE met it. Trends between faces are barely tested. No measured case had a halogen, a precursor or a large ligand, or was on Mo or a silicide."], "members": [{"member": "Ir(100)", "rev-vdW-DF2": 0.49, "r²SCAN+rVV10": 0.42, "optB88-vdW": 0.52, "RPBE": 0.54}, {"member": "Ir(111)", "rev-vdW-DF2": 1.58, "r²SCAN+rVV10": 1.74, "optB88-vdW": 1.5, "RPBE": 1.29}, {"member": "Pt(111)", "rev-vdW-DF2": 1.27, "r²SCAN+rVV10": 1.24, "optB88-vdW": 1.36, "RPBE": 1.48}, {"member": "TiSi(210)", "rev-vdW-DF2": 1.33, "r²SCAN+rVV10": 1.43, "optB88-vdW": 1.41, "RPBE": 1.41}], "agreement": {"margin": 0.05, "all methods but RPBE": {"on_each_member's_sign": {"agree": 4, "disagree": 0}, "on_each_pair's_order": {"agree": 5, "disagree": 0, "too_close_to_tell": 1}}, "all methods": {"on_each_member's_sign": {"agree": 4, "disagree": 0}, "on_each_pair's_order": {"agree": 3, "disagree": 3}}, "r²SCAN+rVV10 against rev-vdW-DF2": {"on_each_member's_sign": {"agree": 4, "disagree": 0}, "on_each_pair's_order": {"agree": 6, "disagree": 0}, "mean_difference": 0.04, "mean_absolute_difference_as_percent_of_the_mean_size": 7.7, "mean_absolute_difference_in_changes_between_members_as_percent_of_their_mean_size": 24.6}, "optB88-vdW against rev-vdW-DF2": {"on_each_member's_sign": {"agree": 4, "disagree": 0}, "on_each_pair's_order": {"agree": 5, "disagree": 0, "too_close_to_tell": 1}, "mean_difference": 0.03, "mean_absolute_difference_as_percent_of_the_mean_size": 6.0, "mean_absolute_difference_in_changes_between_members_as_percent_of_their_mean_size": 16.8}, "RPBE against rev-vdW-DF2": {"on_each_member's_sign": {"agree": 4, "disagree": 0}, "on_each_pair's_order": {"agree": 3, "disagree": 3}, "mean_difference": 0.0125, "mean_absolute_difference_as_percent_of_the_mean_size": 13.5, "mean_absolute_difference_in_changes_between_members_as_percent_of_their_mean_size": 45.9}}}]}